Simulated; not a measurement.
{"formula": "BaCo2(AsO4)2", "space_group": "P-1", "property": "band gap", "method": {"name": "HSE06, without phonons or spin–orbit coupling", "program": "dft", "known_error": "In our tests on 44 magnetic insulators of 3d metals, HSE06 missed the measured gap, mostly an edge of absorption, by 0.7 eV on average, and was usually too wide."}, "notes": ["Whether the gap is direct is judged in the zone of the magnetic cell, which is twice as large as the crystal's primitive cell and folds its bands.", "Excitations within a partly filled d shell can absorb light far below this gap.", "The remaining notes are on the crystal's structure and ground state.", "r²SCAN+U can choose the wrong magnetic order, or give one to a crystal that really has none."], "caution": "The crystal's structure or ground state is in some doubt; see the notes after the results.", "structure": {"cell": {"a": 5.393, "b": 5.602, "c": 6.804, "alpha": 76.73, "beta": 83.56, "gamma": 62.89}, "sites": [["Ba", "1a", 0, 0, 0], ["Co", "2i", 0.3098, 0.236, 0.3372], ["As", "2i", 0.3492, 0.3974, 0.7642], ["O", "2i", 0.0802, 0.7074, 0.6915], ["O", "2i", 0.3277, 0.2762, 0.0112], ["O", "2i", 0.3457, 0.585, 0.2864], ["O", "2i", 0.3542, 0.1538, 0.6453]], "relaxed_in": "r²SCAN+U (U = 2.3 eV on Co)", "starting_structure": "a calculated one from the Open Quantum Materials Database"}, "values": {"band_gap_eV": 4.11, "gap_type": "direct", "least_direct_gap_eV": 4.11, "sizes_of_the_largest_moments_within_atomic_spheres_μB": {"Co": 2.59}}, "measured": ["Measured on BaCo2(AsO4)2 (R-3): ordered moment 2.9 μB (single crystal, for Co, 4.2 K, helimagnetic, moments in (001) plane, neutron diffraction).", "Measured on BaCo2(AsO4)2 (R-3): ordered moment 2.5 μB (single crystal, for Co, 1.8 K, VSM)."], "ground_state": {"method": "r²SCAN+U", "program": "dft", "energy_above_hull_meV_per_atom": 72, "band_gap_eV": 3.2, "magnetic_order": "antiferromagnetic"}, "notes_on_the_results": {"notes": ["The remaining notes are on the crystal's structure and ground state.", "The crystal lies 72 meV per atom above another structure of this formula, a measured one (COD 2219457) in space group R-3."]}, "run_times": {"this_property": ["HSE06 single point with band energies (26 atoms, 16 k-points, bands at 5 k-points, spin-polarised): 82 s on 16 vCPUs (Intel Xeon)."]}}